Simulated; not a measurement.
{"formula": "MgCoIn", "space_group": "Pmmm", "property": "magnetic ordering temperature, exchange couplings and magnons", "method": {"name": "r²SCAN linear response, with a classical Monte Carlo", "program": "The DFT code and UppASD 6.0.2"}, "notes": ["The spins are turned slightly, with all the electrons free to relax, and the energy is mapped on E = −Σ J e·e over pairs of unit vectors, so a positive J favours parallel spins.", "The Curie–Weiss temperature is much rougher than an ordering temperature, and can have the wrong sign where couplings compete.", "A coupling's neighbours are the number of such pairs that an atom of its first site has, on average.", "The remaining notes are on the crystal's structure and ground state.", "r²SCAN puts the magnetic metals Cr, Fe and Co too low in energy beside many of their compounds, so one that has been made can seem unstable, most of all where that element is among its competing phases.", "r²SCAN can give a metal moments that are too large, or that the real one lacks, and can choose the wrong order."], "caution": "Some of these results are doubtful; see the notes after them.", "structure": {"cell": {"a": 2.924, "b": 4.336, "c": 4.529}, "sites": [["Mg", "1a", 0, 0, 0], ["Co", "1d", 0.5, 0, 0.5], ["In", "1g", 0, 0.5, 0.5]], "relaxed_in": "r²SCAN", "starting_structure": "a calculated one from the Alexandria database"}, "values": {"neel_temperature_K": 1130, "mean_field_temperature_K": 1340, "curie_weiss_temperature_K": -622, "model_keeps_the_order": true, "magnon_bandwidth_meV": 762, "fastest_magnon_speed_km_per_s": 340, "slowest_magnon_speed_km_per_s": 240, "mean_spins_with_what_they_induce_μB": {"Co": 1.07}, "chief_couplings": [{"pair": "Co–Co", "distance_Å": 2.92, "neighbours": 2, "spins": "opposed", "J_meV": -61.5}, {"pair": "Co–Co", "distance_Å": 4.34, "neighbours": 2, "spins": "opposed", "J_meV": -26.4}, {"pair": "Co–Co", "distance_Å": 4.53, "neighbours": 2, "spins": "opposed", "J_meV": -15.3}, {"pair": "Co–Co", "distance_Å": 5.23, "neighbours": 4, "spins": "parallel", "J_meV": 11.8}, {"pair": "Co–Co", "distance_Å": 5.39, "neighbours": 4, "spins": "parallel", "J_meV": 6.4}, {"pair": "Co–Co", "distance_Å": 5.85, "neighbours": 2, "spins": "parallel", "J_meV": -13.4}]}, "ground_state": {"method": "r²SCAN", "program": "dft", "energy_above_hull_meV_per_atom": 142, "magnetic_order": "antiferromagnetic"}, "notes_on_the_results": {"notes": ["In this calculation it is a metal.", "All of one atom's couplings add up to: Co +345 meV. In such a sum each counts as positive where it favours this order. The model fades them out between 12 and 24 Å, and each sum is of the faded ones, though the chief couplings are given whole. Couplings that aren't listed change these sums markedly. In the model, parallel spins lie 253 meV per spin above this order, with the structure held.", "In the model this order is stable against every small turn, so no spiral, canting or other order lies lower.", "Moments this small change their size as they turn, which the model leaves out, so the temperatures may be wrong by a factor of two or more.", "The magnons are from linear spin-wave theory without anisotropy. The higher magnons would be broadened by the electrons' spin flips. The model holds these small moments at a fixed size, so its magnons may be far off.", "The response is on a k-mesh of 840 points, with a smearing of 0.1 eV.", "A metal's distant couplings converge slowly. In our test on 142 metals of up to 16 atoms, by the force theorem, a k-mesh 1.5 times as fine, with the couplings faded out by 36 Å, changed the mean-field temperature by a median 1%. It changed those stiffnesses and magnon speeds that we would give as values by a median 3%, and one in ten by over 14%, and it reversed the order's stability against small turns in 9 of the metals."]}, "run_times": {"this_property": ["r²SCAN single point (6 atoms, 5×5×5 k-mesh, spin-polarised, light settings): 4 s on 4 vCPUs (AMD EPYC).", "r²SCAN single point with exchange couplings (6 atoms, 840 k-points, spin-polarised): 3.0 min on 8 vCPUs (Intel Xeon).", "UppASD, classical Heisenberg Monte Carlo temperature scan with the model's ground state and spin waves (2 spins and 1,024 couplings per cell, supercells of some thousands of spins): 7.4 min on 2 vCPUs (AMD EPYC).", "Together these used 39 vCPU-minutes."]}}